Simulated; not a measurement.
{"formula": "HoCoSn", "space_group": "Pnma", "property": "orbital make-up of the electronic states", "method": {"name": "r²SCAN, with Löwdin's projections of the states", "program": "our DFT code", "known_error": "In our tests on 61 crystals, our DFT code and VASP agreed within 0.05 eV on a centre and 1 point on a share nine times in ten, but another choice of orbitals often changes a share by 10 to 60% of itself, and typically moves a centre by 0.1 eV, or by 0.3 for an early metal's d and 0.7 for a metal's p."}, "notes": ["Our DFT code projects the states on free atoms' orbitals, made orthogonal by Löwdin's method, and our own script averages over energy, so counts and shares are approximate.", "A shell's centre is the mean energy of the middle 80% of its filled states, over all its element's atoms, and its marks are the means around their 10% and 90% points. Its count includes its share of the bonds, so a formally empty shell has one too.", "Energies are from the Fermi level, and states are counted down to −12 eV, or −17 for Ho 5d, Sn 5s and Sn 5p. A shell may have gaps between its marks, so its centre is a mean and needn't be a level. Weight in a distant band can pull a mark far out, and the centre too.", "Densities of states are of both spins, and are converged to about 5%, except beside narrow peaks and in dips. Those at the Fermi level are averaged over about 0.1 eV, so beside a steep edge they take in its tail.", "The rest of the states lies in shells that aren't named, such as most elements' outer s, or in no orbital, as between the atoms. Most metals' empty p shells aren't projected on, so their neighbours' counts and shares take in part of that weight.", "The d shell of Ho is wide enough to take in part of the neighbours' states, so its weight in the filled states and at the Fermi level can be too high.", "These states are calculated without spin–orbit coupling, which would split Sn 5p.", "The remaining notes are on the crystal's structure and ground state.", "Ho is calculated as trivalent, with its 4f electrons held in the core, so their moment and levels are left out. Its PAW file is pslibrary's, regenerated with an added f projector that was set by agreement with VASP.", "r²SCAN puts the magnetic metals Cr, Fe and Co too low in energy beside many of their compounds, so one that has been made can seem unstable, most of all where that element is among its competing phases.", "A non-collinear magnetic order, of which none was calculated, may be lower.", "The ground state's values with spin–orbit coupling are our DFT code's without it, plus the changes that VASP finds in r²SCAN, since our DFT code can't add it with our PAW files that hold 4f electrons in the core.", "r²SCAN can give a metal moments that are too large, or that the real one lacks, and can choose the wrong order."], "caution": "The crystal's structure or ground state is in some doubt; see the notes after the results.", "structure": {"cell": {"a": 7.291, "b": 4.57, "c": 7.428}, "sites": [["Ho", "4c", 0.0234, 0.25, 0.2128], ["Co", "4c", 0.3424, 0.25, 0.9338], ["Sn", "4c", 0.2096, 0.25, 0.6024]], "relaxed_in": "r²SCAN", "starting_structure": "a calculated one from the Materials Project"}, "values": {"filled_shells": {"Ho 5d": {"electrons_per_atom": 2.3, "centre_eV": -2.25, "lower_mark_eV": -6.6, "upper_mark_eV": -0.4}, "Co 3d": {"electrons_per_atom": 7.8, "centre_eV": -2.15, "lower_mark_eV": -3.5, "upper_mark_eV": -0.8}, "Sn 5s": {"electrons_per_atom": 1.3, "centre_eV": -7.99, "lower_mark_eV": -9.0, "upper_mark_eV": -5.0}, "Sn 5p": {"electrons_per_atom": 3.2, "centre_eV": -2.76, "lower_mark_eV": -4.7, "upper_mark_eV": -0.8}}, "states_at_the_fermi_level_per_eV_per_atom": 0.52, "mean_states_per_eV_per_atom_in_ranges_from_the_fermi_level": {"−1.5 to 0 eV": 0.97, "−0.3 to 0 eV": 0.51, "0 to 0.3 eV": 0.58, "0 to 1.5 eV": 0.59}, "shares_at_the_fermi_level_percent": {"Co 3d": 46, "Ho 5d": 35, "Sn 5p": 12, "Sn 5s": 1, "the rest": 7}, "states_at_the_fermi_level_per_eV_per_atom_of_its_element": {"Ho 5d": 0.54, "Co 3d": 0.72, "Sn 5s": 0.01, "Sn 5p": 0.19}}, "ground_state": {"method": "r²SCAN", "program": "our DFT code", "energy_above_hull_meV_per_atom": 39, "magnetic_order_without_4f_moments": "antiferromagnetic"}, "notes_on_the_results": {"notes": ["Within 1.5 eV of the Fermi level the density of states, per eV and atom and averaged over about 0.1 eV, is highest (1.81) at −1.15 eV. Within 1.5 eV of the Fermi level it is lowest (0.31) at +0.45 eV.", "The remaining notes are on the crystal's structure and ground state.", "Learned potentials relaxed some other structures of this formula and put them higher, and DFT didn't calculate them, so one may still be lower."]}, "run_times": {"this_property": ["Our DFT code, r²SCAN single point with density of states (12 atoms, 200 k-points, 1,215-point k-mesh for the density of states, spin-polarised): 2.1 min on 16 vCPUs (AMD EPYC)."]}}